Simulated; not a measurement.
{"formula": "YV2Al20", "space_group": "Fd-3m", "property": "surface energy and work function", "of": {"face": "(1 0 0)", "terminations": ["Y (out of YAl4), with 4 Al at 0.95 Å beneath it as cut", "2 Al, with 4 Al (out of YAl4) at 0.71 Å and 2 Al at 1.42 Å beneath it as cut"]}, "method": {"name": "r²SCAN on a slab", "program": "dft", "known_error": "In our r²SCAN tests, work functions were 0.2 eV too low on average and up to 0.7 (37 faces of 16 crystals), and five elements' mean surface energies within 21% of measurement; compounds' are untested."}, "notes": ["The surface stress is rough: in our test on one face of a metal, it went from 0.8 to 1.9 N/m with the mesh and the thickness.", "The cut isn't flat, but goes round some atoms.", "The slab's two sides differ, so its energy and stress are their means, and any pair of numbers is in the order of the terminations.", "The slab is bare and stoichiometric. A learned potential (PET-OMat) chose its cut and starting positions, from which r²SCAN relaxed it, with its middle held. A reconstruction may have been missed, and no other thickness was tried."], "values": {"mean_surface_energy_J_per_m2": 1.22, "work_function_eV": [3.78, 4.56], "mean_tensile_surface_stress_averaged_over_directions_N_per_m": 2.6, "outer_atoms_move_out_from_slab_middle_A": [{"Y": -0.29}, {"Al": 0.03}]}, "structure": {"origin_choice": 2, "cell": {"a": 14.397}, "sites": [["Y", "8a", 0.125, 0.125, 0.125], ["V", "16d", 0.5, 0.5, 0.5], ["Al", "16c", 0, 0, 0], ["Al", "48f", 0.4868, 0.125, 0.125], ["Al", "96g", 0.0589, 0.0589, 0.3257]], "relaxed_in": "r²SCAN", "starting_structure": "a measured one from the Crystallography Open Database", "slab": {"atoms": 92, "thickness_A": 14.4, "surface_cell": {"a": 10.18, "b": 10.18, "gamma": 90.0}}}, "ground_state": {"method": "r²SCAN", "program": "dft", "energy_above_hull_meV_per_atom": 0, "magnetic_order": "none"}, "notes_on_the_results": {"notes": ["The cut breaks 36.7 Al–Al (2.68 to 3.08 Å), 9.6 Y–Al (3.12 to 3.19 Å) and 5.8 V–Al (2.55 to 2.78 Å) bonds per nm², for the two new faces together.", "Another cut of this face gives 1.19 J/m², as the mean of its two sides."]}, "run_times": {"this_property": ["The learned potential PET-OMat, first guess at the structure, which DFT may not use (46 atoms): 8 s on 4 vCPUs (Intel Xeon).", "The learned potential PET-OMat, screening and relaxations of candidate slabs, 5 runs: from 9 s (at most 112 atoms) to 2.6 min (at most 200 atoms, 5 faces) on 16 vCPUs, summing to 7.8 min.", "r²SCAN relaxation in a fixed cell, 7 runs (cell with vacuum): from 54 s (92 atoms, 16 k-points, 5 steps) to 3.9 min (138 atoms, 12 k-points, 5 steps) on 16 vCPUs (AMD EPYC), summing to 15 min.", "r²SCAN single point, 10 runs: from 51 s (92 atoms, 36 k-points, cell with vacuum) to 4.6 min (138 atoms, 24 k-points, cell with vacuum) on 16 vCPUs (AMD EPYC), summing to 21 min.", "Together these used 12 vCPU-hours.", "These runs were for 7 cuts of its faces together."]}}